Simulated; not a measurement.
{"formula": "La2Ni3RhSn4", "space_group": "P-4m2", "property": "orbital make-up of the electronic states", "method": {"name": "r²SCAN, with Löwdin's projections of the states", "program": "our DFT code", "known_error": "In our tests on 61 crystals, our DFT code and VASP agreed within 0.05 eV on a centre and 1 point on a share nine times in ten, but another choice of orbitals often changes a share by 10 to 60% of itself, and typically moves a centre by 0.1 eV, or by 0.3 for an early metal's d and 0.7 for a metal's p."}, "notes": ["Our DFT code projects the states on free atoms' orbitals, made orthogonal by Löwdin's method, and our own script averages over energy, so counts and shares are approximate.", "A shell's centre is the mean energy of the middle 80% of its filled states, over all its element's atoms, and its marks are the means around their 10% and 90% points. Its count includes its share of the bonds, so a formally empty shell has one too.", "Energies are from the Fermi level, and states are counted down to −12 eV, or −17 for La 5d, Sn 5s and Sn 5p. A shell may have gaps between its marks, so its centre is a mean and needn't be a level. Weight in a distant band can pull a mark far out, and the centre too.", "Densities of states are of both spins, and are converged to about 5%, except beside narrow peaks and in dips. Those at the Fermi level are averaged over about 0.1 eV, so beside a steep edge they take in its tail.", "The rest of the states lies in shells that aren't named, such as most elements' outer s, or in no orbital, as between the atoms. Most metals' empty p shells aren't projected on, so their neighbours' counts and shares take in part of that weight.", "The d shell of La is wide enough to take in part of the neighbours' states, so its weight in the filled states and at the Fermi level can be too high.", "The f shell of La is empty in the free atom, so its count is mixed in from other states, and its weight in the filled states and at the Fermi level depends much on the projection.", "These states are calculated without spin–orbit coupling, which would split Sn 5p.", "The remaining notes are on the crystal's structure and ground state.", "r²SCAN can give a metal moments that are too large, or that the real one lacks, and can choose the wrong order."], "caution": "The crystal's structure or ground state is in some doubt; see the notes after the results.", "values": {"filled_shells": {"La 5d": {"electrons_per_atom": 2.2, "centre_eV": -2.39, "lower_mark_eV": -7.0, "upper_mark_eV": -0.3}, "La 4f": {"electrons_per_atom": 0.2, "centre_eV": -1.64, "lower_mark_eV": -4.4, "upper_mark_eV": -0.2}, "Ni 3d": {"electrons_per_atom": 8.9, "centre_eV": -1.86, "lower_mark_eV": -3.0, "upper_mark_eV": -1.0}, "Rh 4d": {"electrons_per_atom": 8.4, "centre_eV": -2.45, "lower_mark_eV": -3.9, "upper_mark_eV": -1.1}, "Sn 5s": {"electrons_per_atom": 1.4, "centre_eV": -7.75, "lower_mark_eV": -9.5, "upper_mark_eV": -3.6}, "Sn 5p": {"electrons_per_atom": 2.8, "centre_eV": -2.92, "lower_mark_eV": -5.7, "upper_mark_eV": -0.7}}, "states_at_the_fermi_level_per_eV_per_atom": 0.55, "mean_states_per_eV_per_atom_in_ranges_from_the_fermi_level": {"−1.5 to 0 eV": 0.86, "−0.3 to 0 eV": 0.55, "0 to 0.3 eV": 0.63, "0 to 1.5 eV": 0.46}, "shares_at_the_fermi_level_percent": {"Ni 3d": 26, "La 5d": 26, "Sn 5p": 25, "Rh 4d": 11, "La 4f": 3, "Sn 5s": 2, "the rest": 6}, "states_at_the_fermi_level_per_eV_per_atom_of_its_element": {"La 5d": 0.72, "La 4f": 0.081, "Ni 3d": 0.48, "Rh 4d": 0.63, "Sn 5s": 0.031, "Sn 5p": 0.35}}, "structure": {"cell": {"a": 4.469, "c": 10.362}, "sites": [["La", "2g", 0, 0.5, 0.2447], ["Ni", "1a", 0, 0, 0], ["Ni", "2g", 0, 0.5, 0.6243], ["Rh", "1b", 0.5, 0.5, 0], ["Sn", "1c", 0.5, 0.5, 0.5], ["Sn", "1d", 0, 0, 0.5], ["Sn", "2g", 0, 0.5, 0.8683]], "relaxed_in": "r²SCAN", "starting_structure": "a calculated one from the Alexandria database"}, "ground_state": {"method": "r²SCAN", "program": "our DFT code", "energy_above_hull_meV_per_atom": 19, "magnetic_order": "ferromagnetic", "kind_of_order_is_decided_in_this_method": false}, "notes_on_the_results": {"notes": ["Within 1.5 eV of the Fermi level the density of states, per eV and atom and averaged over about 0.1 eV, is highest (1.91) at the lower end of that range. Within 1.5 eV of the Fermi level it is lowest (0.27) at +1.45 eV.", "The remaining notes are on the crystal's structure and ground state.", "The magnetic order is undecided, since the lowest states are too close to rank with confidence."]}, "run_times": {"this_property": ["Our DFT code, r²SCAN single point with density of states (10 atoms, 256 k-points, 1,575-point k-mesh for the density of states, spin-polarised): 90 s on 16 vCPUs (AMD EPYC)."]}}